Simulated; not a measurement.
{"formula": "CoAuAl2", "space_group": "P4/mmm", "property": "magnetic ground state among collinear orders", "method": {"name": "r²SCAN", "program": "dft", "known_error": "On metals of V to Ni other than oxides and halides in our tests, it told rightly whether a magnet has a net moment or is an antiferromagnet in 82 of 96, made strong magnets' net moments 14% too large on average, and gave moments to 13 of 22 that have no magnetic order. Its competing phases and elements may have used any of our builds. Put on one zero, their energies agreed within 0.13 meV per atom in nine of ten, but about one magnetic run in fifty ended in another state."}, "notes": ["The moments are spins alone, and a site's is that within a sphere whose radius is about 0.4 of its atom's shortest bond.", "The values with spin–orbit coupling rest on a further run, with no atom moved and the spins started along c. All the others leave it out.", "r²SCAN puts the magnetic metals Cr, Fe and Co too low in energy beside many of their compounds, so one that has been made can seem unstable, most of all where that element is among its competing phases.", "Plain r²SCAN's moments in the antiferromagnetic metals that we tested were about right where the measured ones are large, but 1 to 2 μB too high where those are about 2 μB or less. Plain r²SCAN also gives moments, small or large, to many metals that have no magnetic order."], "caution": "Some of these results are doubtful; see the notes after them.", "structure": {"cell": {"a": 3.023, "c": 6.006}, "sites": [["Co", "1a", 0, 0, 0], ["Au", "1b", 0, 0, 0.5], ["Al", "2h", 0.5, 0.5, 0.2192]], "relaxed_in": "r²SCAN", "starting_structure": "a calculated one from the Alexandria database"}, "values": {"magnetic_order": "antiferromagnetic", "kind_of_order_is_decided_in_this_method": true, "net_moment_μB_per_formula_unit": 0.0, "site_moments_μB": {"Co": [1.14, -1.14]}, "with_spin_orbit": {"sizes_of_spin_moments_μB": {"Co": 1.15}}, "without_it_on_the_same_k_points": {"sizes_of_spin_moments_μB": {"Co": 1.15}}, "list_of_orders": [{"order": "the ground state's order (spins opposed in none of the Co–Co pairs at 3.02 Å, all at 6.01 Å and none at 6.05 Å)", "energy_meV_per_magnetic_atom": -14.2}, {"order": "parallel spins", "energy_meV_per_magnetic_atom": 0}, {"order": "spins opposed in half of the Co–Co pairs at 3.02 Å, none at 6.01 Å and none at 6.05 Å", "energy_meV_per_magnetic_atom": 112}, {"order": "spins opposed in all of the Co–Co pairs at 3.02 Å, none at 6.01 Å and none at 6.05 Å (0.6 μB on Co)", "energy_meV_per_magnetic_atom": 226}]}, "ground_state": {"method": "r²SCAN", "program": "dft", "energy_above_hull_meV_per_atom": 60}, "notes_on_the_results": {"notes": ["By their coarse meshes of k-points, the list's energies can be several meV off.", "Spins are parallel out to 4.28 Å, and opposed in all of the Co–Co pairs at 6.01 Å and in none at 6.05 Å. The spins form alternating (001) layers, 6.0 Å apart.", "This is the lowest state found from 18 collinear starts. The list's distances and energies, per Co, are from rougher runs with fewer k-points, on one structure close to the final one. With the two compared states relaxed and with the full k-points, this state lies 16.4 meV per Co below parallel spins. The list leaves out further states, from +229 up."]}}